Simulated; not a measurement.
{"formula": "BaCaGa4O8", "space_group": "Imm2", "property": "point defect", "of": {"defect": "interstitial H"}, "method": {"name": "r²SCAN supercell at one k-point, searched from several starting structures in PBEsol, corrected for its size, and set against HSE06's band edges", "program": "VASP 6.6.1, with our DFT code for the band edges and the permittivity, and pydefect 0.10.1 for the correction", "known_error": "Hydrogen's levels were 0.07 eV from measured ones on average in eight semiconductors, though in wide gaps it came out deep where a shallow state is also seen; formation energies were 0.5 eV off for Schottky and Frenkel pairs, nearly all in halides, and a like calculation of neutral oxygen vacancies was 0.8 eV off."}, "notes": ["Charges from +1 to −1 were calculated, in a supercell of 56 atoms whose images lie 9.7 Å apart. There, at one mean-value k-point, away from Γ, VASP relaxed eleven defect structures with PBEsol, and then, with r²SCAN, the best at each charge that the defect held. A relaxation stops, often at its first step in the second functional, once it is predicted to gain under 4 meV more in the first or 8 meV in the second, and that gain is counted. One that runs out of steps may have up to 50 meV left. The size correction (after Kumagai and Oba) uses a static permittivity of 10.9 to 11.9 by axis.", "Only its likeliest places were calculated, so a lower one may have been missed. Only the nearest neighbours are listed, so longer bonds may be left out. HSE06 often makes so wide a gap too narrow, by a few tenths of an eV or, in the widest, by over 2 eV, so levels may lie further from one edge or both than is given, and one just inside the true gap may be missed. The edges' error also passes into the formation energies of charged states, and of those with a shallow or localised carrier.", "The remaining notes are on the crystal's structure and ground state.", "The gap in r²SCAN is typically 20 to 30% too narrow, by our tests."], "caution": "Some of these results are doubtful; see the notes after them.", "values": {"host_band_gap_eV": 4.93, "stable_charges": [1, -1], "further_charges_may_be_stable": true, "transition_levels": [{"charges": "+1/-1", "above_valence_band_eV": 4.15, "below_conduction_band_eV": 0.77}], "formation_energy_with_fermi_level_at_valence_band_top_eV": {"+1": -2.45, "-1": 5.85}, "formation_energy_with_fermi_level_in_mid_gap_eV": 0.01, "growth_for_these_energies": {"favours_the_defect": "most", "chemical_potentials_from_elements_at_0_K_eV": {"H": -0.71}, "in_equilibrium_with": ["H₂ gas at 1000 K and 1 bar"]}}, "structure": {"cell": {"a": 8.235, "b": 9.185, "c": 5.159}, "sites": [["Ba", "2a", 0, 0, 0], ["Ca", "2b", 0, 0.5, 0.4207], ["Ga", "8e", 0.2084, 0.3325, 0.9495], ["O", "4c", 0.1925, 0, 0.5633], ["O", "4d", 0, 0.3262, 0.0786], ["O", "8e", 0.2047, 0.3345, 0.5918]], "relaxed_in": "r²SCAN", "starting_structure": "a measured one from the Crystallography Open Database"}, "ground_state": {"method": "r²SCAN", "program": "our DFT code", "energy_above_hull_meV_per_atom": 0, "magnetic_order": "none"}, "notes_on_the_results": {"notes": ["Aligned by the mean electrostatic potential, HSE06's valence-band top lies 0.77 eV below r²SCAN's, and its conduction-band bottom 0.34 eV above r²SCAN's, whose gap is 3.81 eV with the supercell's settings. Unless it is said below, a deep level stays put while those edges move, so its depth changes by that edge's shift.", "The level (+1/−1) is where those two charges cross, but the charge 0 may be stable between them, since the search for a trapped electron found only one that has at most a quarter of its orbital on any one atom, and whose depth this method can't give. The charge of −1 may not be stable at all, since the state at a charge of 0 may lie lower.", "At a charge of +1, it has 1 O at 1.05 Å. At a charge of −1, it has 4 Ga at 2.10 to 2.41 Å, 2 Ca at 2.17 to 2.89 Å and 2 O at 2.41 Å.", "These further numbers aren't settled. A state at a charge of 0 isn't counted, since a carrier might trap itself more deeply. If it is counted, then by r²SCAN's own states, at +1, 0 and −1, (+1/0) lies 0.65 eV inside the conduction band. At a charge of 0 the search for a trapped electron found one that is bound by 0.16 eV, but only 25% of it lies on its leading atom. The distortion that traps the electron costs 1.83 eV, so that its light would peak at 2.93 eV.", "H₂ is taken as no richer than at 1000 K and 1 bar, and all else is at 0 K. Steam and hydrogen's other gaseous compounds are counted only as solids at 0 K, so in a crystal that hydrogen reduces easily the true formation energy is higher. With the Fermi level less than 2.45 eV above the valence-band top its energy is below zero, so it would form until it had pushed the Fermi level back."]}, "run_times": {"this_property": ["Our DFT code, r²SCAN single point (14 atoms, 45 k-points): 12 s on 4 vCPUs (Intel Xeon).", "Our DFT code, HSE06 single point with band energies (14 atoms, 32 k-points, bands at 1 k-point): 92 s on 16 vCPUs (Intel Xeon).", "Our DFT code, r²SCAN single point with band energies (14 atoms, 144 k-points, bands at 4 k-points): 12 s on 4 vCPUs (AMD EPYC).", "Our DFT code, r²SCAN DFPT Γ-point phonons, permittivity and Born charges with their ground state (14 atoms, 45 k-points, further k-points of its own for the field's response): 32 s on 16 vCPUs (AMD EPYC).", "pydefect, finite-size charge corrections, 17 runs: 2 to 3 s each on 4 vCPUs (AMD EPYC), summing to 41 s.", "Its runs, timed or not, include those on the perfect crystal, and any on an element, but not those behind its hull of competing phases."]}}